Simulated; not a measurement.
{"formula": "Th3As4", "space_group": "I-43d", "property": "electronic permittivity and Born charges", "method": {"name": "HSE06 perturbation theory, with the ions held, on the structure from r²SCAN+rVV10", "program": "dft", "known_error": "In our tests of HSE06 on 19 crystals without moments, the electronic permittivity was typically 2% from the measured one, and at worst 35% too low."}, "notes": ["The indices and the reflectance, at normal incidence, hold well below the gap and above the vibrations, and the polarisability is by Clausius and Mossotti's relation.", "Tensors have x along a and y in the plane of a and b, and a Born tensor is that of the atom at its site's listed position, with a row for each direction of the field.", "The structure's stability wasn't tested in HSE06.", "The values leave out spin–orbit coupling.", "The remaining notes are on the crystal's structure and ground state.", "With spin–orbit coupling a gap in r²SCAN+rVV10 is usually too narrow, so it needn't be nearer the real one than the gap without."], "caution": "Some of these results are doubtful; see the notes after them.", "values": {"electronic_permittivity": 19.5, "refractive_index": 4.41, "principal_refractive_indices": [4.412, 4.412, 4.412], "birefringence": 0.0, "reflectance_below_the_gap": 0.397, "electronic_polarisability_Å3_per_formula_unit": 35.8, "electronic_permittivity_tensor": [[19.5, 0, 0], [0, 19.5, 0], [0, 0, 19.5]], "born_charges_e": [{"site": "Th", "mean": 5.05, "tensor": [[5.22, 0, 0], [0, 4.96, -0.32], [0, 0.32, 4.96]]}, {"site": "As", "mean": -3.79, "tensor": [[-3.79, -0.48, -0.05], [-0.05, -3.79, -0.48], [-0.48, -0.05, -3.79]]}]}, "structure": {"cell": {"a": 8.872}, "sites": [["Th", "12a", 0.375, 0, 0.25], ["As", "16c", 0.0782, 0.0782, 0.0782]], "relaxed_in": "r²SCAN+rVV10", "starting_structure": "a calculated one from the Materials Project"}, "ground_state": {"method": "r²SCAN+rVV10", "program": "dft", "energy_above_hull_meV_per_atom": 0, "magnetic_order": "none"}, "notes_on_the_results": {"notes": ["Where the gap without exact exchange is narrow or closed, as it is here, HSE06's electronic permittivity can be far off.", "The remaining notes are on the crystal's structure and ground state.", "At its size, the gap in r²SCAN+rVV10 is typically 20 to 40% too narrow, by our tests, and can be under half the real one."]}, "run_times": {"this_property": ["HSE06 single point (14 atoms, 3×3×3 k-mesh): 28 s on 16 vCPUs (AMD EPYC).", "HSE06 DFPT permittivity and Born charges with their ground state (14 atoms, 3×3×3 k-mesh, 8×8×8 k-mesh for the field's response in a reduced basis, 2×2×2 k-mesh for the exact exchange in that response): 13 min on 32 vCPUs (AMD EPYC).", "Together these used 7.1 vCPU-hours."]}}